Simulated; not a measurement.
{"formula": "V2MnRu", "space_group": "Fm-3m", "property": "magnetic ordering temperature, exchange couplings and magnons", "method": {"name": "r²SCAN linear response, with a classical Monte Carlo", "program": "The DFT code and UppASD 6.0.2"}, "notes": ["The spins are turned slightly, with all the electrons free to relax, and the energy is mapped on E = −Σ J e·e over pairs of unit vectors, so a positive J favours parallel spins.", "The Curie–Weiss temperature is much rougher than an ordering temperature, and can have the wrong sign where couplings compete.", "A coupling's neighbours are the number of such pairs that an atom of its first site has, on average.", "The remaining notes are on the crystal's structure and ground state.", "r²SCAN can give a metal moments that are too large, or that the real one lacks, and can choose the wrong order."], "caution": "Some of these results are doubtful; see the notes after them.", "values": {"curie_temperature_K": 1610, "mean_field_temperature_K": 1910, "curie_weiss_temperature_K": -2590, "model_keeps_the_order": true, "magnon_bandwidth_meV": 903, "mean_spins_with_what_they_induce_μB": {"V": 1.29, "Mn": 2.61}, "chief_couplings": [{"pair": "V–Mn", "distance_Å": 2.59, "neighbours": 4, "spins": "opposed", "J_meV": -62.8}, {"pair": "V–Mn", "distance_Å": 4.97, "neighbours": 12, "spins": "opposed", "J_meV": -12.5}, {"pair": "V–V", "distance_Å": 2.99, "neighbours": 6, "spins": "parallel", "J_meV": 7.6}, {"pair": "V–V", "distance_Å": 4.23, "neighbours": 12, "spins": "parallel", "J_meV": -2.0}, {"pair": "V–V", "distance_Å": 5.19, "neighbours": 4, "spins": "parallel", "J_meV": 14.2}, {"pair": "V–V", "distance_Å": 5.19, "neighbours": 4, "spins": "parallel", "J_meV": 5.6}, {"pair": "Mn–Mn", "distance_Å": 4.23, "neighbours": 12, "spins": "parallel", "J_meV": -18.4}, {"pair": "Mn–Mn", "distance_Å": 5.99, "neighbours": 6, "spins": "parallel", "J_meV": -8.8}]}, "structure": {"cell": {"a": 5.989}, "sites": [["V", "8c", 0.25, 0.25, 0.25], ["Mn", "4a", 0, 0, 0], ["Ru", "4b", 0.5, 0.5, 0.5]], "relaxed_in": "r²SCAN", "starting_structure": "a calculated one from the Alexandria database"}, "ground_state": {"method": "r²SCAN", "program": "dft", "energy_above_hull_meV_per_atom": 48, "magnetic_order": "ferrimagnetic"}, "notes_on_the_results": {"notes": ["In this calculation it is a metal. The moment on Ru (0.41 μB) counts as induced, and not as a spin. Induced moments are by Hirshfeld's partitioning.", "All of one atom's couplings add up to: V +469, Mn +543 meV. In such a sum each counts as positive where it favours this order. The model fades them out between 12 and 24 Å, and each sum is of the faded ones, though the chief couplings are given whole. In the model, parallel spins lie 528 meV per spin above this order, with the structure held.", "In the model this order is stable against every small turn, so no spiral, canting or other order lies lower.", "Couplings that oppose this order cancel 31% of those that favour it. The Monte Carlo's figure is sensitive to errors in that share.", "The magnons are from linear spin-wave theory without anisotropy, and long waves travel at 200 km/s. The higher magnons would be broadened by the electrons' spin flips.", "The response is on a k-mesh of 1,728 points, with a smearing of 0.1 eV.", "A metal's distant couplings converge slowly. In our test on 142 metals of up to 16 atoms, by the force theorem, a k-mesh 1.5 times as fine, with the couplings faded out by 36 Å, changed the mean-field temperature by a median 1%. It changed those stiffnesses and magnon speeds that we would give as values by a median 3%, and one in ten by over 14%, and it reversed the order's stability against small turns in 9 of the metals.", "The remaining notes are on the crystal's structure and ground state.", "Another structure of this formula, one from OQMD in space group P4/mmm, lies 14 meV per atom below the crystal."]}, "run_times": {"this_property": ["r²SCAN single point (4 atoms, 7×7×7 k-mesh, spin-polarised, light settings): 7 s on 4 vCPUs (Intel Xeon).", "r²SCAN single point with exchange couplings (4 atoms, 12×12×12 k-mesh, spin-polarised): 4.7 min on 4 vCPUs (Intel Xeon).", "UppASD, classical Heisenberg Monte Carlo temperature scan with the model's ground state and spin waves (3 spins and 4,814 couplings per cell, supercells of some thousands of spins): 12 min on 4 vCPUs (AMD EPYC).", "Together these used 66 vCPU-minutes."]}}